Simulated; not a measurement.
{"formula": "C10H8Br2Fe", "space_group": "P2_1", "property": "electric field gradients and quadrupole couplings", "method": {"name": "r²SCAN+rVV10", "program": "dft", "known_error": "In our tests on 74 crystals, 83 quadrupole couplings of various elements lay typically 10% from the measured ones, and within 25% four times in five, though small ones can be far off."}, "notes": ["The gradients are for atoms at rest. Vzz is the tensor's principal value of largest size. A coupling is the size of eQVzz/h, for the isotope's tabulated quadrupole moment Q (Stone, IAEA, INDC(NDS)-0833, 2021). A site's number counts its element's sites in the structure's order.", "Our tests had no ²H. Where water or a CH₃, NH₃ or NH₄ group turns, a measured coupling is an average, and can be far smaller.", "The remaining notes are on the crystal's structure and ground state.", "In a crystal of molecules, the gap in r²SCAN+rVV10 was typically 35 to 45% narrower than by G₀W₀ in our tests."], "values": {"sites": {"Fe": {"Vzz_1e21_V_per_m2": 12.2, "asymmetry": 0.03}, "C1": {"Vzz_1e21_V_per_m2": 2.01, "asymmetry": 0.37}, "C2": {"Vzz_1e21_V_per_m2": 1.68, "asymmetry": 0.6}, "C3": {"Vzz_1e21_V_per_m2": 1.91, "asymmetry": 0.37}, "C4": {"Vzz_1e21_V_per_m2": 1.67, "asymmetry": 0.57}, "C5": {"Vzz_1e21_V_per_m2": 1.86, "asymmetry": 0.34}, "C6": {"Vzz_1e21_V_per_m2": 1.95, "asymmetry": 0.4}, "C7": {"Vzz_1e21_V_per_m2": 2.9, "asymmetry": 0.63}, "C8": {"Vzz_1e21_V_per_m2": 1.7, "asymmetry": 0.5}, "C9": {"Vzz_1e21_V_per_m2": 2.93, "asymmetry": 0.58}, "C10": {"Vzz_1e21_V_per_m2": 1.58, "asymmetry": 0.58}, "H1": {"Vzz_1e21_V_per_m2": 2.97, "asymmetry": 0.06, "isotope": "2H", "quadrupole_coupling_size_MHz": 0.205, "highest_NQR_line_MHz": 0.157}, "H2": {"Vzz_1e21_V_per_m2": 2.97, "asymmetry": 0.06, "isotope": "2H", "quadrupole_coupling_size_MHz": 0.205, "highest_NQR_line_MHz": 0.157}, "H3": {"Vzz_1e21_V_per_m2": 2.95, "asymmetry": 0.05, "isotope": "2H", "quadrupole_coupling_size_MHz": 0.204, "highest_NQR_line_MHz": 0.155}, "H4": {"Vzz_1e21_V_per_m2": 2.94, "asymmetry": 0.05, "isotope": "2H", "quadrupole_coupling_size_MHz": 0.203, "highest_NQR_line_MHz": 0.155}, "H5": {"Vzz_1e21_V_per_m2": 2.92, "asymmetry": 0.06, "isotope": "2H", "quadrupole_coupling_size_MHz": 0.201, "highest_NQR_line_MHz": 0.154}, "H6": {"Vzz_1e21_V_per_m2": 2.97, "asymmetry": 0.04, "isotope": "2H", "quadrupole_coupling_size_MHz": 0.205, "highest_NQR_line_MHz": 0.156}, "H7": {"Vzz_1e21_V_per_m2": 2.98, "asymmetry": 0.07, "isotope": "2H", "quadrupole_coupling_size_MHz": 0.206, "highest_NQR_line_MHz": 0.158}, "H8": {"Vzz_1e21_V_per_m2": 2.97, "asymmetry": 0.06, "isotope": "2H", "quadrupole_coupling_size_MHz": 0.205, "highest_NQR_line_MHz": 0.157}, "Br1": {"Vzz_1e21_V_per_m2": 76.2, "asymmetry": 0.06, "Vzz_axis": "towards a neighbouring C", "isotope": "79Br", "quadrupole_coupling_size_MHz": 569, "highest_NQR_line_MHz": 285}, "Br2": {"Vzz_1e21_V_per_m2": 76.1, "asymmetry": 0.04, "Vzz_axis": "towards a neighbouring C", "isotope": "79Br", "quadrupole_coupling_size_MHz": 568, "highest_NQR_line_MHz": 284}}}, "structure": {"cell": {"a": 6.171, "b": 9.968, "c": 7.752, "beta": 98.31}, "sites": [["Fe", "2a", 0.137, -0.0008, 0.2776], ["C", "2a", -0.0032, 0.1486, 0.1205], ["C", "2a", 0.0286, 0.3268, 0.6928], ["C", "2a", 0.0709, 0.9828, 0.5261], ["C", "2a", 0.0759, 0.0444, 0.0198], ["C", "2a", 0.1076, 0.433, 0.5952], ["C", "2a", 0.1765, 0.1992, 0.2396], ["C", "2a", 0.1985, 0.8115, 0.3713], ["C", "2a", 0.2618, 0.9074, 0.5052], ["C", "2a", 0.3052, 0.0325, 0.0774], ["C", "2a", 0.3692, 0.127, 0.2136], ["H", "2a", 0.0189, 0.484, 0.0793], ["H", "2a", 0.0641, 0.066, 0.6143], ["H", "2a", 0.1211, 0.27, 0.797], ["H", "2a", 0.1714, 0.6816, 0.8903], ["H", "2a", 0.1668, 0.2753, 0.3377], ["H", "2a", 0.2737, 0.4702, 0.613], ["H", "2a", 0.4245, 0.9199, 0.5758], ["H", "2a", 0.4683, 0.6411, 0.7161], ["Br", "2a", 0.3817, 0.6764, 0.3027], ["Br", "2a", 0.4932, 0.9154, 0.9783]], "relaxed_in": "r²SCAN+rVV10", "starting_structure": "a measured one from the Crystallography Open Database"}, "ground_state": {"method": "r²SCAN+rVV10", "program": "dft", "energy_above_hull_meV_per_atom": 287, "magnetic_order": "none"}, "notes_on_the_results": {"notes": ["By Löwdin's projections, Br1's p orbital along the axis of Vzz holds 1.19 electrons, and the two across it 1.94 each on average; Br2's p orbital along the axis of Vzz holds 1.19 electrons, and the two across it 1.94 each on average. These counts move charge from anions to cations, so they compare only between sites with like neighbours, and to about 0.03 electron. In our tests such counts followed large changes of a gradient, but not always those of about 10%."]}, "run_times": {"this_property": ["r²SCAN+rVV10 single point with electric field gradients (42 atoms, 80 k-points): 29 s on 16 vCPUs (Intel Xeon).", "r²SCAN+rVV10 single point (42 atoms, 80 k-points): 16 s on 16 vCPUs (AMD EPYC).", "Together these used 12 vCPU-minutes."]}}